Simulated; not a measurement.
{"formula": "AlNbO4", "space_group": "C2/m", "property": "Seebeck coefficient against doping and temperature", "of": {"carriers": "holes"}, "method": {"name": "Boltzmann equation at a constant relaxation time, on HSE06's bands with spin–orbit coupling, as our own script fitted them to its levels and r²SCAN's", "program": "The DFT code and BoltzTraP2 26.3.1", "known_error": "In our only tests with gaps over 1 eV in r²SCAN, on three oxides and TiCoSb, whose gaps reach 2.2 eV, it fell short of all 14 measured coefficients, typically by a third."}, "notes": ["BoltzTraP2 interpolated the bands from 181 k-points that symmetry leaves distinct, and misses further points near the edges by about 1 meV.", "Each mass is that of one parabolic band with as many holes and the same conductivity or Seebeck coefficient.", "The values without an axis are for grains of all orientations side by side. In so low a symmetry the axes are the conductivity's principal ones, which are found anew at each doping and temperature.", "While one sign of carrier conducts, the coefficient depends on how the relaxation time changes with energy, and not on its length. The second set of values has scattering in proportion to the density of states, which in doped crystals missed measurements by more, nearly always falling short, and sometimes had the wrong sign.", "Doping only moves the Fermi level in the static crystal's bands, which is crude at 10²¹ per cm³. Phonon drag and polarons are left out, and whether the crystal can be so doped or so heated isn't calculated.", "The remaining notes are on the crystal's structure and ground state.", "A crystal with this formula and space group has been made, but this one began from another, predicted structure, and needn't have the same arrangement of atoms.", "In a wide-gap oxide of Ti, V, Nb, Ta, Mo or W, the gap in r²SCAN is typically 0 to 15% below the measured edge of absorption, by our tests."], "caution": "Some of these results are doubtful; see the notes after them.", "structure": {"cell": {"a": 11.828, "b": 3.769, "c": 6.611, "beta": 105.91}, "sites": [["Al", "4i", 0.0994, 0, 0.1814], ["Nb", "4i", 0.1905, 0, 0.7521], ["O", "4i", 0.0624, 0, 0.8778], ["O", "4i", 0.1291, 0, 0.4748], ["O", "4i", 0.2659, 0, 0.1721], ["O", "4i", 0.3651, 0, 0.8056]], "relaxed_in": "r²SCAN", "starting_structure": "a calculated one from the Materials Project"}, "values": {"net_doping_per_cm3": [1e+18, 1e+19, 1e+20, 1e+21], "seebeck_coefficient_microvolt_per_K": {"300 K": [767, 569, 372, 186], "600 K": [844, 646, 448, 252], "900 K": [879, 681, 482, 284]}, "seebeck_coefficient_with_scattering_by_density_of_states_microvolt_per_K": {"300 K": [689, 491, 295, 118], "600 K": [817, 618, 421, 234], "900 K": [893, 695, 497, 306]}, "seebeck_coefficient_by_axis_microvolt_per_K": {"best conducting": {"300 K": [766, 567, 370, 184], "600 K": [845, 646, 448, 252], "900 K": [881, 683, 484, 287]}, "second": {"300 K": [758, 559, 363, 188], "600 K": [858, 660, 462, 268], "900 K": [896, 697, 499, 302]}, "third": {"300 K": [779, 580, 383, 185], "600 K": [829, 630, 432, 232], "900 K": [853, 655, 457, 257]}}, "conductivity_over_relaxation_time_1e18_per_ohm_m_s": {"300 K": [0.0045, 0.045, 0.44, 3.9], "600 K": [0.0029, 0.029, 0.28, 2.7], "900 K": [0.0023, 0.023, 0.23, 2.2]}, "conductivity_over_relaxation_time_by_axis_1e18_per_ohm_m_s": {"best conducting": {"300 K": [0.0055, 0.055, 0.54, 4.8], "600 K": [0.0035, 0.035, 0.34, 3.3], "900 K": [0.0028, 0.028, 0.27, 2.7]}, "second": {"300 K": [0.0041, 0.041, 0.4, 3.6], "600 K": [0.0027, 0.027, 0.27, 2.6], "900 K": [0.0023, 0.023, 0.23, 2.2]}, "third": {"300 K": [0.0039, 0.039, 0.39, 3.4], "600 K": [0.0024, 0.024, 0.24, 2.2], "900 K": [0.0017, 0.017, 0.17, 1.6]}}, "fermi_level_below_the_valence_band_top_eV": {"300 K": [-0.17, -0.11, -0.05, 0.02], "600 K": [-0.4, -0.29, -0.17, -0.04], "900 K": [-0.65, -0.47, -0.29, -0.11]}, "conductivity_mass_in_electron_masses": {"300 K": [6.2, 6.3, 6.3, 7.2], "600 K": [9.9, 9.9, 9.9, 10], "900 K": [12, 12, 13, 13]}, "seebeck_mass_in_electron_masses": {"300 K": [8.3, 8.3, 8.3, 8.5], "600 K": [7.6, 7.6, 7.6, 7.4], "900 K": [6.6, 6.6, 6.6, 6.5]}, "highest_power_factor_over_relaxation_time_1e10_W_per_m_K2_s": {"300 K": 14, "600 K": 17, "900 K": 18}, "doping_at_that_power_factor_per_cm3": {"300 K": 1e+21, "600 K": 1e+21, "900 K": 1e+21}, "seebeck_coefficient_at_that_power_factor_microvolt_per_K": {"300 K": 186, "600 K": 252, "900 K": 284}, "gap_of_these_bands_eV": 4.67}, "ground_state": {"method": "r²SCAN", "program": "dft", "energy_above_hull_meV_per_atom": 51, "magnetic_order": "none"}, "notes_on_the_results": {"notes": ["The holes are so heavy that they may hop rather than move in bands, which the calculation assumes.", "The bands are r²SCAN's, corrected by a fit to HSE06's own levels at 53 k-points. Near the edges the fit misses a point that is left out of it by about 2 meV, on average.", "The bands have a gap of 4.67 eV, against a gap of 3.55 eV in r²SCAN with spin–orbit coupling.", "Within 0.3 eV of their top, the valence bands have maxima at a point near k = (0.99, 0.18, −0.5) (2 valleys) and at the zone-boundary point k = (0.5, 0.5, −0.5) (2 valleys, 0.09 eV lower). Here k is in the reciprocal axes of the conventional cell. Valleys with a barrier of under 15 meV between them count as one.", "The highest power factor is sought among the dopings of 10¹⁷ to 10²¹ per cm³ that give the coefficient the carriers' own sign, and leave the Fermi level within 0.5 eV of the gap. At 300, 600 and 900 K it is still rising at one of those limits.", "The remaining notes are on the crystal's structure and ground state.", "The crystal lies 51 meV per atom above another structure of this formula, one from the Materials Project in space group C2/m too but with its atoms arranged differently."]}, "run_times": {"this_property": ["r²SCAN+SOC single point with band energies, 4 runs (12 atoms, 72 k-points): from 9 s (bands at 13 k-points) to 19 s (bands at 109 k-points) on 16 vCPUs (AMD EPYC), summing to 54 s.", "Gaussian-process model of a hybrid's correction to the bands, 3 runs: 2 s each on 4 vCPUs (AMD EPYC), summing to 6 s.", "HSE06+SOC single point with band energies, 2 runs (12 atoms, 36 k-points, light settings): 53 s (bands at 22 k-points) and 63 s (bands at 18 k-points) on 16 vCPUs (AMD EPYC).", "BoltzTraP2, band interpolation and Boltzmann transport (12 atoms, 9 bands, 181 irreducible k-points): 7 s on 4 vCPUs (AMD EPYC).", "BoltzTraP2, band interpolation and search for valleys (12 atoms, 9 bands, 181 irreducible k-points): 3 s on 4 vCPUs (AMD EPYC).", "Together these used 46 vCPU-minutes."]}}